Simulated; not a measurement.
{"formula": "VCo2Zn", "space_group": "P4/mmm", "property": "plasma frequency and Fermi velocity", "method": {"name": "r²SCAN", "program": "The DFT code and BoltzTraP2 26.3.1", "known_error": "In our tests on 28 metals, its plasma frequencies missed the measured ones by 13% in the median and were mostly too high, most of all in the magnets Fe and FeSn, at 1.7 and 2.6 times the measured."}, "notes": ["BoltzTraP2 interpolated the bands from 13260 irreducible k-points. The sums over the Fermi surface are at 300 K, without spin–orbit coupling. The plasma frequency is Drude's, unscreened. All electrons are taken to have one mean free path λ, which isn't calculated. Correlations that make electrons heavier are left out.", "These are the figures of the magnetic order that is given, and can change much with that order.", "The remaining notes are on the crystal's structure and ground state.", "r²SCAN puts the magnetic metals Cr, Fe and Co too low in energy beside many of their compounds, so one that has been made can seem unstable, most of all where that element is among its competing phases.", "r²SCAN can give a metal moments that are too large, or that the real one lacks, and can choose the wrong order."], "caution": "The crystal's structure or ground state is in some doubt; see the notes after the results.", "values": {"plasma_frequency_eV": 3.3, "rms_fermi_velocity_1e5_m_per_s": 2.83, "resistivity_times_mean_free_path_1e-16_ohm_m2": 14.6, "lowest_plasma_frequency_eV": 3.18, "highest_plasma_frequency_eV": 3.55, "resistivity_times_mean_free_path_along_best_axis_1e-16_ohm_m2": 12.8, "resistivity_times_mean_free_path_along_worst_axis_1e-16_ohm_m2": 15.7}, "structure": {"cell": {"a": 2.862, "c": 5.765}, "sites": [["V", "1a", 0, 0, 0], ["Co", "2h", 0.5, 0.5, 0.237], ["Zn", "1b", 0, 0, 0.5]], "relaxed_in": "r²SCAN", "starting_structure": "a calculated one from the Open Quantum Materials Database"}, "ground_state": {"method": "r²SCAN", "program": "dft", "energy_above_hull_meV_per_atom": 42, "magnetic_order": "antiferromagnetic"}, "notes_on_the_results": {"notes": ["The plasma frequency is 3.18 eV in the ab plane and 3.55 along c, with a root mean square of 3.30. On their own k-mesh, these sums have 0.62 states per eV and atom at the Fermi level.", "The resistivity times λ is 15.7 × 10⁻¹⁶ Ω m² in the ab plane and 12.8 along c, with a harmonic mean of 14.6.", "The remaining notes are on the crystal's structure and ground state.", "The crystal lies 42 meV per atom above another structure of this formula, one from the Materials Project in space group Fm-3m.", "In its magnetic order, a distortion strains the crystal by up to 2.0%, which is averaged out in the structure that is given."]}, "run_times": {"this_property": ["r²SCAN single point with band energies, 40 runs (8 atoms, 2,048 k-points, spin-polarised): from 27 s (bands at 144 k-points) to 44 s (bands at 737 k-points) on 16 vCPUs (AMD EPYC), summing to 23 min.", "BoltzTraP2, band interpolation and Boltzmann transport, 4 runs (8 atoms, 14 bands): from 4 s (144 irreducible k-points) to 42 s (2,401 irreducible k-points) on 4 vCPUs, summing to 63 s.", "BoltzTraP2, band interpolation and Boltzmann transport, 2 runs (8 atoms, 14 bands): 2.6 min (6,480 irreducible k-points) and 12 min (13,260 irreducible k-points) on 32 vCPUs.", "Together these used 14 vCPU-hours."]}}